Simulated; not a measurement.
{"formula": "La2Ni2Al", "space_group": "C2/c", "property": "optical response and colour of a metal", "method": {"name": "r²SCAN", "program": "dft", "known_error": "In our tests on 21 metals, its reflectance near 633 nm missed the measured one by 4 percentage points in the median, but by 19 to 28 in copper, TiN and AuAl₂, and in an earlier test by 38 in VN."}, "notes": ["The spectrum is that of independent particles, without local fields or spin–orbit coupling. The free electrons' damping isn't calculated, but taken as 0.1 eV. The transitions between bands are smeared by 0.1 eV, and their lifetimes, which would smooth peaks and dips, are left out.", "A reflectance is a flat surface's at normal incidence, and the colour is that of its mirror reflection in daylight. They and ε are means over polarisations. The film is free-standing and has that mean ε, and the sunlight is AM1.5G. The sphere is far smaller than the wavelength, and a value for a range is a mean over photon energy.", "r²SCAN misplaces the f levels of La, so the transitions from or to them are unreliable.", "The lowest plasmon is taken as the first energy at which ε₁ rises through zero with an ε₂ under 2, or under 5 if that zero is sharp. The strongest peak of energy loss can lie far higher. Over 8 eV ε₁ often grazes zero, so the plasmon can be many eV wide, and another zero could have counted. Its energy hasn't been tested against measurement."], "values": {"unscreened_plasma_energy_of_free_electrons_eV": 2.61, "least_unscreened_plasma_energy_over_polarisations_eV": 2.5, "polarisation_of_plasmon_and_onset": "none, as they are those of the mean ε", "lowest_plasmon_eV": 12.33, "interband_onset_eV": null, "reflectance_percent": {"450 nm": 58, "550 nm": 56, "633 nm": 57, "650 nm": 57}, "permittivity_at_633_nm": {"ε1": -2.1, "ε2": 22}, "interband_ε2": {"0.5 eV": 79, "0.75 eV": 53, "1 eV": 47, "1.25 eV": 38, "1.5 eV": 31, "2 eV": 21, "3 eV": 15, "5 eV": 5.4}, "plasmonic_quality_−ε1/ε2_at_633_nm": 0.1, "colour_CIELAB": {"L*": 80, "a*": 0, "b*": -1, "C*": 1}, "sunlight_absorbed_by_an_opaque_piece_percent": 39, "daylight_through_a_10_nm_film_percent": 21, "width_of_hyperbolic_range_eV": 0.0, "absorption_of_a_small_sphere_in_water_um2_per_um3": {"400 to 700 nm": 14, "700 to 1350 nm": 4.4}, "mean_interband_ε2_from_800_to_2500_nm": 47}, "structure": {"cell": {"a": 9.613, "b": 5.607, "c": 7.998, "beta": 104.87}, "sites": [["La", "8f", 0.1469, 0.1539, 0.1475], ["Ni", "8f", 0.1312, 0.3668, 0.5027], ["Al", "4e", 0, 0.636, 0.25]], "relaxed_in": "r²SCAN", "starting_structure": "a calculated one from the Alexandria database"}, "ground_state": {"method": "r²SCAN", "program": "dft", "energy_above_hull_meV_per_atom": 15, "magnetic_order": "none"}, "notes_on_the_results": {"notes": ["The free electrons' plasma energy is 2.61 eV (2.8 at 23° from c, 2.6 at 38° from a and 2.5 along b). The mean ε₁ first rises through zero at 0.64 eV, but with an ε₂ of 62 that is too damped to count as a plasmon. The lowest zero that is sharp, or has little loss, is the plasmon at 12.33 eV.", "The mean ε₂ of the transitions between bands is already over 1 at 0.3 eV, the lowest energy that is looked at, so no onset is given. A clear window, in which it stays under 1 just above the plasmon, is looked for only where the plasmon lies under 5 eV.", "At 633 nm, depending on the polarisation, the reflectance runs from 54 to 60%, a contrast of 5 points by the unrounded values.", "The absorption of a small sphere of it in water has no strong, clear peak between 0.5 and 5 eV, but rises to 99 μm² per μm³ by 5 eV. The sphere's plasmon needs ε₁ near −3.5 and a small ε₂.", "From 0.3 eV, the lowest energy that is looked at, to 1.35 eV, ε₁ is negative for one polarisation and positive for another, and that is the widest of several such stretches. But to count as hyperbolic it has to be larger in size than ε₂ in both, and no such range is 0.05 eV wide. Within that stretch it comes nearest at 1.00 eV, where ε is −9.3 + 47i at 18° from c and 9.9 + 48i at 32° from a."]}, "run_times": {"this_property": ["r²SCAN single point with independent-particle optics (10 atoms, 300 k-points, 150-point k-mesh for the optics, 191 bands, k·p interpolation between the k-points): 86 s on 16 vCPUs (AMD EPYC)."]}}